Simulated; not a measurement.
{"formula": "NaCaGeO3(OH)", "space_group": "P2_1", "property": "spin–orbit splittings at the band edges", "method": {"name": "r²SCAN with spin–orbit coupling", "program": "dft", "known_error": "In our tests on 11 semiconductors with no atom heavier than tellurium, r²SCAN's split-off energies were typically 5% under the measured ones (in Carrier and Wei, arXiv:cond-mat/0403409), while its gaps are usually too narrow, and its spin splittings have had only one test against measurement (Sakano et al., arXiv:1205.3005)."}, "notes": ["The bands, and so the gap, were made self-consistent with spin–orbit coupling, with no atom moved.", "The remaining notes are on the crystal's structure and ground state.", "The gap in r²SCAN is typically 20 to 30% too narrow, by our tests."], "values": {"r²SCAN_gap_without_the_coupling_eV": 4.54, "r²SCAN_gap_with_the_coupling_eV": 4.54, "valence_top_at": "Γ", "conduction_bottom_at": "Γ", "valence_spin_splitting_meV": 0, "valence_spin_splitting_coefficient_α_eV_Å": "under 0.05", "conduction_spin_splitting_meV": 0, "conduction_spin_splitting_coefficient_α_eV_Å": "under 0.05"}, "structure": {"cell": {"a": 5.549, "b": 7.113, "c": 5.576, "beta": 115.76}, "sites": [["Na", "2a", 0.1312, 0, 0.2403], ["Ca", "2a", 0.4959, 0.7502, 0.0072], ["Ge", "2a", 0.1535, 0.5116, 0.3759], ["O", "2a", 0.1906, 0.0011, 0.8134], ["O", "2a", 0.2614, 0.5025, 0.7202], ["O", "2a", 0.2952, 0.3042, 0.2929], ["O", "2a", 0.2948, 0.7029, 0.2874], ["H", "2a", 0.4606, 0.266, 0.4625]], "relaxed_in": "r²SCAN", "starting_structure": "a calculated one from the Open Quantum Materials Database"}, "ground_state": {"method": "r²SCAN", "program": "dft", "energy_above_hull_meV_per_atom": 0, "magnetic_order": "none"}, "notes_on_the_results": {"notes": ["Without the coupling, neither edge is a threefold level that lies clear of the other bands, so no split-off energy is given.", "Spins at the valence edge: the band's two branches lie within 1 meV of each other. Near Γ they have no splitting that is linear in k, or one with a coefficient under 0.05 eV Å.", "Spins at the conduction edge: the band's two branches lie within 1 meV of each other. Near Γ they have no splitting that is linear in k, or one with a coefficient under 0.05 eV Å."]}, "run_times": {"this_property": ["r²SCAN+SOC single point with band energies (16 atoms, 48 k-points, with a search for the band edges over many further k-points): 71 s on 16 vCPUs (Intel Xeon)."]}}